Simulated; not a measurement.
{"formula": "Ni2Rh6Ga", "space_group": "C2/c", "property": "magnetic ground state among collinear orders", "method": {"name": "r²SCAN", "program": "dft", "known_error": "On metals of V to Ni other than oxides and halides in our tests, it told rightly whether a magnet has a net moment or is an antiferromagnet in 82 of 96, made strong magnets' net moments 14% too large on average, and gave moments to 13 of 22 that have no magnetic order. Its competing phases and elements may have used any of our builds. Put on one zero, their energies agreed within 0.13 meV per atom in nine of ten, but about one magnetic run in fifty ended in another state."}, "notes": ["The moments are spins alone, and a site's is that within a sphere whose radius is about 0.4 of its atom's shortest bond.", "A label such as Rh1 counts that element's sites, in the structure's order.", "Moments that are too large can reverse the polarisation's sign, as they do in iron.", "In our tests r²SCAN made most magnetic metals' net moments too large, a few by over half. A weak moment can be several times too large, and even a large one may not be real."], "caution": "Some of these results are doubtful; see the notes after them.", "values": {"magnetic_order": "ferromagnetic", "kind_of_order_is_decided_in_this_method": true, "net_moment_μB_per_formula_unit": 4.19, "magnetisation_T": 0.41, "site_moments_μB": {"Ni": 0.92, "Rh1": 0.37, "Rh2": 0.47, "Rh3": 0.46}, "spin_polarisation_at_fermi_level_percent": -7, "list_of_orders": [{"order": "parallel spins", "energy_meV_per_magnetic_atom": 0}, {"order": "spins opposed in none of the Rh3–Rh3 pairs at 2.61 Å, none of the Ni–Ni pairs at 2.63 Å, none of the Ni–Rh2 pairs at 2.64 Å, all of the Rh1–Rh2 pairs at 2.67 Å and all of the Rh2–Rh2 pairs at 2.73 Å (0.3 μB on Rh)", "energy_meV_per_magnetic_atom": 8.7}, {"order": "spins opposed in all of the Rh3–Rh3 pairs at 2.61 Å and none of the Ni–Ni pairs at 2.63 Å (0.2 μB on only 2/3 of the Rh)", "energy_meV_per_magnetic_atom": 19.4}]}, "structure": {"cell": {"a": 11.768, "b": 4.613, "c": 9.019, "beta": 104.19}, "sites": [["Ni", "8f", 0.2237, 0.087, 0.3036], ["Rh", "8f", 0.0582, 0.4162, 0.1401], ["Rh", "8f", 0.1137, 0.0894, 0.5264], ["Rh", "8f", 0.1685, 0.413, 0.9156], ["Ga", "4e", 0, 0.9186, 0.25]], "relaxed_in": "r²SCAN", "starting_structure": "a calculated one from the Alexandria database"}, "ground_state": {"method": "r²SCAN", "program": "dft", "energy_above_hull_meV_per_atom": 79}, "notes_on_the_results": {"notes": ["By their coarse meshes of k-points, the list's energies can be several meV off.", "The polarisation is averaged over about 0.1 eV, and is negative since it favours the minority spin.", "This is the lowest state found from 47 collinear starts. The list's distances and energies, per magnetic atom, are from rougher runs with fewer k-points, on the structure relaxed from parallel spins. With the two compared states relaxed and with the full k-points, the best other state (spins opposed in none of the Rh3–Rh3 pairs at 2.61 Å, none of Ni–Ni at 2.63 Å, none of Ni–Rh2 at 2.64 Å and all of Rh2–Rh2 at 2.73 Å) lies 7.7 meV per magnetic atom higher. The list leaves out further states, from +26 up. The atoms that count as magnetic here are all of the Ni and 1/3 of the Rh."]}}